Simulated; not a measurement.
{"formula": "TbPO4", "space_group": "I4_1/amd", "property": "the optical frequencies, with the atoms that move in each", "method": {"name": "lattice dynamics at Γ, starting from the crystal as relaxed in r²SCAN+D4", "program": "our DFT code", "run_in": "r²SCAN+D4", "as_run": ["Our DFT code calculated the vibrations at Γ from displacements in r²SCAN+D4, for the relaxed crystal."], "in_general": "The harmonic frequencies at the zone centre of the primitive cell are calculated in the ground state's own method and magnetic order, for a metal or an insulator. They leave out the longitudinal shift, anharmonicity and the rest of the zone, so they can't show that a crystal is stable. Against 15 or more crystals' measurements, r²SCAN's and HSE06's highest frequency was typically 2 or 3% off, more if soft. Our DFT code gives the force constants, or VASP the forces on displaced atoms, from which our own scripts take them. The scripts impose the crystal's symmetry and the acoustic sum rule, and find the modes.", "caveats": ["Our PAW files hold the 4f electrons of Tb in the core, as those of a trivalent ion, so its 4f moments and levels are left out unless a method treats that shell by name."]}, "notes": ["Our DFT code calculated the vibrations at Γ from displacements in r²SCAN+D4, for the relaxed crystal."], "structure": {"origin_choice": 2, "cell": {"a": 6.904, "c": 6.035}, "sites": [["Tb", "4a", 0, 0.75, 0.125], ["P", "4b", 0, 0.25, 0.375], ["O", "16h", 0, 0.0753, 0.2164]], "relaxed_in": "r²SCAN+D4", "starting_structure": "a measured one from the Crystallography Open Database"}, "values": {"lowest_optical_vibration_at_Γ_in_cm⁻¹": 111, "highest_vibration_at_Γ_without_the_longitudinal_shift_in_cm⁻¹": 1062}, "notes_on_the_results": {"notes": ["Optical vibrations at Γ in cm⁻¹, each with the element that has the largest share of its kinetic energy: 111 (100% O), 133 (×2, 67% Tb), 146 (92% Tb), 185 (×2, 67% O), 202 (×2, 49% O), 228 (100% O), 275 (54% O), 301 (×2, 74% O), 304 (65% O), 327 (100% O), 336 (×2, 95% O), 413 (100% O), 485 (100% O), 516 (×2, 71% O), 556 (100% O), 573 (×2, 78% O), 629 (66% O), 651 (70% O), 988 (100% O), 994 (×2, 59% O), 1000 (100% O), 1021 (×2, 59% O), 1061 (55% O), 1062 (60% O). In a polar crystal these are the transverse frequencies.", "Each element's frequency in cm⁻¹, if one of its atoms moved in every primitive cell, all in step, with the other atoms held, as a root mean square over sites and directions: Tb 160, P 736 and O 597. The root mean square of all the frequencies at Γ, with the three acoustic ones as zero, is 576 cm⁻¹."]}, "run_times": {"this_calculation": ["Our DFT code, r²SCAN+D4 finite-difference Γ-point phonons with their ground state (12 atoms, 4×4×4 k-mesh): 39 s on 16 vCPUs (AMD EPYC)."]}}